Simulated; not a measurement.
{"material": "amorphous Co₅₃Fe₂₇Zr₁₄Si₆", "nominal_atomic_percent": {"Co": 53.0, "Fe": 27.0, "Si": 6.0, "Zr": 14.0}, "how_its_cells_were_made": "The learned potential PET-OMat-S 1.0 cooled 4 melts of about 100 atoms (starting temperature 1900 to 2100 K) at 21 to 23 K/ps, with its pressure corrected to DFT's, to 45% of their starting temperature, and then to 300 K in a few ps. VASP, in r²SCAN at one k-point, with collinear spin from a ferromagnetic start, then relaxed each glass's atoms and volume at 0 K. So fast a quench leaves more disorder than a real glass has, and the composition may really crystallise or unmix.", "cell": "Number 1 of 4. One cell's values scatter about the glass's.", "atoms_in_the_cell": {"Co": 52, "Fe": 27, "Si": 6, "Zr": 14}, "structure": {"method": "A learned potential's quench, relaxed in r²SCAN by VASP.", "cubic_cell_side_angstrom": 10.812, "positions_angstrom": {"Co": [[6.32, 4.3, 1.07], [8.72, 8.92, 7.12], [5.18, 3.97, 9.85], [2.6, 1.66, 10.6], [2.99, 3.67, 4.64], [4.81, 7.6, 7.59], [10.58, 7.05, 1.41], [1.97, 8.38, 0.79], [6.3, 6.2, 2.99], [8.4, 7.78, 2.14], [1.91, 4.04, 7.11], [3.03, 8.88, 2.81], [5.44, 7.07, 5.41], [3.43, 2.92, 8.81], [4.58, 4.19, 2.63], [1.43, 8.07, 5.04], [4.56, 9.85, 8.36], [8.34, 1.98, 6.75], [1.6, 5.56, 0.62], [7.34, 8.1, 9.08], [3.29, 3.89, 0.47], [0.6, 2.83, 3.68], [10.74, 4.95, 2.39], [4.17, 0.23, 2.79], [5.69, 5.06, 7.34], [2.81, 2.21, 2.63], [4.61, 2.01, 1.03], [10.21, 4.92, 10.73], [3.45, 8.0, 9.76], [1.01, 6.49, 7.13], [10.81, 0.95, 2.15], [1.55, 10.48, 6.55], [6.35, 9.27, 6.76], [0.98, 2.98, 1.16], [3.94, 10.25, 0.3], [1.68, 2.09, 5.84], [6.7, 6.96, 0.59], [3.25, 6.13, 6.13], [3.76, 6.71, 3.8], [9.68, 6.95, 5.89], [1.25, 3.68, 9.78], [3.68, 1.09, 5.19], [7.36, 5.5, 5.27], [9.62, 9.38, 9.24], [3.45, 0.85, 7.5], [8.39, 5.48, 1.37], [2.56, 8.2, 7.49], [0.56, 9.09, 2.66], [8.87, 5.72, 3.59], [0.25, 1.11, 10.59], [1.67, 6.86, 2.78], [6.57, 2.83, 8.22]], "Fe": [[10.47, 9.52, 0.6], [7.21, 6.87, 7.15], [5.54, 6.47, 9.47], [7.61, 1.79, 4.34], [4.85, 1.15, 9.51], [10.21, 9.53, 5.24], [6.06, 10.78, 4.22], [5.77, 0.91, 6.54], [6.62, 1.92, 2.17], [9.2, 3.65, 4.66], [5.1, 2.37, 4.06], [8.59, 4.54, 7.01], [8.07, 10.71, 5.77], [6.21, 0.13, 0.76], [1.96, 10.79, 1.33], [6.93, 2.31, 10.54], [10.13, 0.3, 7.4], [7.78, 9.24, 0.39], [1.3, 1.83, 8.23], [6.64, 3.34, 5.88], [9.38, 6.87, 8.18], [4.18, 3.18, 6.63], [10.02, 1.26, 4.81], [10.48, 2.95, 6.6], [9.01, 7.34, 10.59], [5.02, 4.86, 4.86], [8.75, 0.61, 0.28]], "Si": [[10.27, 7.52, 3.76], [10.73, 4.82, 8.21], [6.99, 4.01, 3.42], [0.25, 8.68, 7.31], [5.55, 8.82, 10.35], [2.24, 4.54, 2.63]], "Zr": [[0.76, 5.22, 4.96], [5.67, 8.75, 2.39], [8.68, 10.46, 2.86], [9.46, 2.54, 9.2], [7.74, 5.07, 9.54], [9.12, 2.94, 1.8], [1.58, 0.06, 4.04], [0.71, 7.24, 9.68], [3.97, 9.25, 5.46], [1.78, 10.13, 9.28], [7.34, 0.04, 8.78], [7.65, 8.17, 4.66], [4.06, 6.43, 1.08], [3.13, 5.54, 8.77]]}}, "density": {"method": "The volume that VASP's r²SCAN gave after the learned potential's quench.", "known_error": "Against 31 measured amorphous metals it was 3% high on average, and its root-mean-square error in a change was 9%.", "g_per_cm3": 7.91}}